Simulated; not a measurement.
{"formula": "MgWO4", "space_group": "P2/c", "property": "spin–orbit splittings at the band edges", "method": {"name": "r²SCAN with spin–orbit coupling", "program": "dft", "known_error": "In our tests on 11 semiconductors with no atom heavier than tellurium, r²SCAN's split-off energies were typically 5% under the measured ones (in Carrier and Wei, arXiv:cond-mat/0403409), while its gaps are usually too narrow, and its spin splittings have had only one test against measurement (Sakano et al., arXiv:1205.3005)."}, "notes": ["The bands, and so the gap, were made self-consistent with spin–orbit coupling, with no atom moved.", "The crystal has an inversion, which with time reversal keeps every level twofold, so no band's spins are split.", "Coordinates of k are in the reciprocal axes of the conventional cell.", "The remaining notes are on the crystal's structure and ground state.", "A crystal with this formula and space group has been made, but this one began from another, predicted structure, and needn't have the same arrangement of atoms.", "In a wide-gap oxide of Ti, V, Nb, Ta, Mo or W, the gap in r²SCAN is typically 0 to 15% below the measured edge of absorption, by our tests."], "structure": {"cell": {"a": 5.428, "b": 5.452, "c": 5.526, "beta": 116.69}, "sites": [["Mg", "2e", 0, 0.1315, 0.25], ["W", "2f", 0.5, 0.6497, 0.25], ["O", "4g", 0.222, 0.1359, 0.6739], ["O", "4g", 0.3104, 0.3854, 0.349]], "relaxed_in": "r²SCAN", "starting_structure": "a calculated one from the Alexandria database"}, "values": {"r²SCAN_gap_without_the_coupling_eV": 3.38, "r²SCAN_gap_with_the_coupling_eV": 3.36, "valence_top_at": "Γ", "conduction_bottom_at": "near k = (0.19, 0.5, −0.24)", "valence_spin_splitting_meV": 0, "valence_spin_splitting_coefficient_α_eV_Å": 0, "conduction_spin_splitting_meV": 0, "conduction_spin_splitting_coefficient_α_eV_Å": 0}, "measured": ["Measured: band gap 4.06 eV (wolframite, monoclinic).", "Measured: band gap 4.95 eV (77 K, excitation threshold of thermally stimulated luminescence)."], "ground_state": {"method": "r²SCAN", "program": "dft", "energy_above_hull_meV_per_atom": 51, "magnetic_order": "none"}, "notes_on_the_results": {"notes": ["Without the coupling, neither edge is a threefold level that lies clear of the other bands, so no split-off energy is given.", "The remaining notes are on the crystal's structure and ground state.", "The crystal lies 51 meV per atom above another structure of this formula, a measured one (COD 9013903) in space group P2/c too but 10% smaller in volume."]}, "run_times": {"this_property": ["r²SCAN+SOC single point with band energies (12 atoms, 72 k-points, with a search for the band edges over many further k-points): 8 s on 16 vCPUs (AMD EPYC)."]}}